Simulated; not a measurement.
{"material": "amorphous La₀.₇Sc₀.₃O₁.₅ on 4H-SiC", "family": "amorphous insulators on GaN and silicon carbide", "design": {"channel": "4H-SiC", "host": "La", "guest": "Sc", "share": 0.3, "nitrogen": 0}, "what": "one cell of amorphous La₀.₇Sc₀.₃O₁.₅", "formula": "La28Sc12O60", "method": "Quenched from the melt with the learned potential PET-MAD, which also gave the vibrations, and relaxed with its cell in r²SCAN (our DFT code). The gap with vibrations is from one snapshot, so its difference from the gap at rest is noisy. A gap is at Γ. It passes over one filled level for every 20 anions, and up to as many empty ones that are spread over fewer than ten atoms. The optical permittivity is from r²SCAN in VASP.", "check_against_measurements": {"summary": "Barriers for holes were compared with 18 photoemission values from three groups, mostly of simple oxides on GaN. A change of insulator within one group's values was 0.63 eV off, against 1.03 eV for predicting no change, but among the metal oxides alone it was hardly better than predicting no change. Barriers for electrons failed the same check (1.6 eV off, no better than no change), and oxynitrides, the interface's own dipole and the other properties are unchecked.", "properties": {"barrier for holes": {"bar": "missed, with an error in a change of 0.63 eV, where 0.5 was allowed and predicting no change gives 1.03", "least_change_taken_as_resolved": "0.65 eV"}}, "failed": {"barrier for electrons": "an error in a change of 1.63 eV, against a bar of 0.50 and 1.60 for predicting no change"}}, "known_limit": "Against 12 measured cases on GaN and SiC, ten of this method's conduction edges were within about 0.8 eV, as often high as low. MgO's was about 3 eV too low, and that of an oxide of Al and Ti 1.5 eV too high. So a change in the barrier for electrons between insulators was no better than predicting none.", "caveats": ["By our own rule, a cell is partly crystallised if its cations' strongest Bragg peak is over half a perfect crystal's. Glassy ones have 0.15 to 0.4 of it, and some lie between.", "The hybrid's gaps of these glasses can miss those of real films by about 2 eV either way. Silica's is 9.9 eV against a measured 8.9 (Afanas'ev and Stesmans, 2000), and MgO's barriers on GaN are 2.3 eV for holes and 0.1 for electrons, against a measured 1.2 and 2.8 (Supardan and colleagues, 2019)."], "quench_ps": 13.8, "partly_crystallised": false, "density_g_cm3": 5.379, "optical_permittivity_zz": 4.078, "gap_ev": {"r2scan": 3.697, "hse06": 4.707, "dielectric_dependent_pbe0": 5.402, "dielectric_dependent_pbe0_with_vibrations": 5.216}, "cations": {"La": {"anions_around": 6.179, "median_bond_angstrom": 2.447}, "Sc": {"anions_around": 5.333, "median_bond_angstrom": 2.088}}, "largest_force_left_ev_angstrom": 0.041, "structure_from_learned_potential": {"lattice_angstrom": [[11.819, 0.0, 0.0], [0.0, 11.819, 0.0], [0.0, 0.0, 11.819]], "sites_fractional": [["O", 0.1865, 0.0997, 0.4131], ["La", 0.1343, 0.0271, 0.2381], ["La", 0.6415, 0.0048, 0.4833], ["O", 0.816, 0.8308, 0.2771], ["La", 0.2524, 0.6842, 0.2505], ["O", 0.4535, 0.5407, 0.9734], ["Sc", 0.0886, 0.5264, 0.001], ["La", 0.3804, 0.9033, 0.0468], ["O", 0.102, 0.4063, 0.1347], ["Sc", 0.4472, 0.427, 0.6498], ["La", 0.3044, 0.3616, 0.1083], ["O", 0.5717, 0.8638, 0.6158], ["O", 0.0583, 0.154, 0.8381], ["O", 0.3484, 0.3248, 0.7609], ["O", 0.3366, 0.9904, 0.2333], ["La", 0.9767, 0.8692, 0.489], ["O", 0.3782, 0.8043, 0.8756], ["O", 0.5561, 0.433, 0.1453], ["La", 0.0162, 0.1741, 0.5012], ["O", 0.117, 0.5667, 0.3413], ["O", 0.2501, 0.2045, 0.9941], ["La", 0.4941, 0.4322, 0.3581], ["O", 0.3422, 0.4252, 0.5028], ["O", 0.2946, 0.9641, 0.6188], ["O", 0.5843, 0.5161, 0.567], ["O", 0.3175, 0.7181, 0.4415], ["O", 0.8901, 0.3495, 0.1984], ["O", 0.7834, 0.6444, 0.6025], ["O", 0.4546, 0.0795, 0.4338], ["La", 0.1468, 0.3344, 0.785], ["Sc", 0.4923, 0.5944, 0.1293], ["Sc", 0.8223, 0.3973, 0.8489], ["O", 0.6917, 0.3837, 0.3499], ["O", 0.5203, 0.8563, 0.3947], ["O", 0.5098, 0.2846, 0.5698], ["O", 0.9828, 0.4151, 0.9072], ["Sc", 0.0792, 0.8042, 0.9752], ["O", 0.0215, 0.0822, 0.0771], ["La", 0.9655, 0.7162, 0.2343], ["Sc", 0.3849, 0.1977, 0.8661], ["O", 0.0952, 0.4853, 0.6735], ["O", 0.9534, 0.0767, 0.331], ["O", 0.1002, 0.8458, 0.3173], ["La", 0.3224, 0.6209, 0.85], ["La", 0.3306, 0.2216, 0.4984], ["O", 0.8021, 0.5701, 0.848], ["Sc", 0.1694, 0.0404, 0.7054], ["La", 0.3281, 0.9261, 0.4273], ["La", 0.7473, 0.751, 0.9344], ["O", 0.5652, 0.6221, 0.3225], ["La", 0.8501, 0.9801, 0.1441], ["Sc", 0.5607, 0.4082, 0.961], ["O", 0.6722, 0.0523, 0.2975], ["La", 0.6182, 0.8026, 0.2438], ["O", 0.5483, 0.9963, 0.0822], ["O", 0.66, 0.661, 0.0969], ["La", 0.7413, 0.4799, 0.1709], ["Sc", 0.0137, 0.438, 0.2871], ["O", 0.0196, 0.0096, 0.6214], ["O", 0.2918, 0.0508, 0.8373], ["O", 0.3568, 0.5257, 0.2167], ["O", 0.5292, 0.1121, 0.8006], ["La", 0.4879, 0.1147, 0.2383], ["La", 0.6702, 0.2492, 0.6695], ["O", 0.7294, 0.379, 0.9907], ["O", 0.8807, 0.5538, 0.3043], ["La", 0.4421, 0.9337, 0.7474], ["O", 0.1032, 0.6629, 0.8778], ["La", 0.7971, 0.2126, 0.3193], ["La", 0.6569, 0.131, 0.9659], ["Sc", 0.7309, 0.7951, 0.6579], ["La", 0.9058, 0.0127, 0.8002], ["La", 0.8019, 0.4828, 0.4822], ["La", 0.4986, 0.691, 0.5143], ["O", 0.049, 0.7143, 0.5727], ["O", 0.1832, 0.9164, 0.0572], ["O", 0.7889, 0.1605, 0.1127], ["O", 0.7939, 0.4126, 0.6757], ["La", 0.9695, 0.6315, 0.7303], ["O", 0.9255, 0.8023, 0.05], ["O", 0.5833, 0.4187, 0.7864], ["La", 0.9502, 0.2599, 0.0418], ["O", 0.7977, 0.9019, 0.5455], ["O", 0.1129, 0.6679, 0.1019], ["O", 0.9616, 0.3514, 0.4243], ["O", 0.0775, 0.9319, 0.8528], ["La", 0.1978, 0.5718, 0.5294], ["O", 0.1708, 0.1972, 0.6308], ["O", 0.7718, 0.9662, 0.9515], ["O", 0.4844, 0.2607, 0.992], ["O", 0.8553, 0.8141, 0.7735], ["Sc", 0.1509, 0.0647, 0.9526], ["O", 0.2246, 0.463, 0.9396], ["O", 0.3829, 0.2775, 0.2852], ["Sc", 0.6752, 0.5543, 0.72], ["O", 0.6309, 0.709, 0.7766], ["O", 0.4244, 0.751, 0.1541], ["O", 0.7989, 0.2113, 0.8335], ["O", 0.7741, 0.1705, 0.5213], ["O", 0.3725, 0.5909, 0.6659]]}, "structure_after_r2scan": {"lattice_angstrom": [[11.673, -0.16, 0.057], [-0.16, 11.89, 0.071], [0.057, 0.071, 11.99]], "sites_fractional": [["O", 0.1832, 0.0918, 0.4173], ["La", 0.1336, 0.026, 0.2418], ["La", 0.6402, 0.0023, 0.4825], ["O", 0.8325, 0.8324, 0.2776], ["La", 0.2606, 0.6828, 0.2537], ["O", 0.4641, 0.5544, 0.9641], ["Sc", 0.0955, 0.529, 0.0003], ["La", 0.3799, 0.899, 0.0538], ["O", 0.1045, 0.4099, 0.1341], ["Sc", 0.4444, 0.4223, 0.6476], ["La", 0.3094, 0.3622, 0.1048], ["O", 0.5717, 0.8729, 0.6284], ["O", 0.0504, 0.1561, 0.8453], ["O", 0.3446, 0.3257, 0.7612], ["O", 0.3354, 0.9803, 0.2401], ["La", 0.9764, 0.8664, 0.4873], ["O", 0.3779, 0.8098, 0.879], ["O", 0.5538, 0.439, 0.1389], ["La", 0.0095, 0.1718, 0.503], ["O", 0.1197, 0.567, 0.3403], ["O", 0.2414, 0.2115, 0.9919], ["La", 0.4889, 0.4336, 0.3557], ["O", 0.339, 0.4206, 0.5018], ["O", 0.2902, 0.9655, 0.622], ["O", 0.5853, 0.5097, 0.5691], ["O", 0.3209, 0.709, 0.4441], ["O", 0.8917, 0.3478, 0.1991], ["O", 0.7832, 0.6443, 0.6015], ["O", 0.4523, 0.0753, 0.4359], ["La", 0.145, 0.3331, 0.7868], ["Sc", 0.4979, 0.5985, 0.1169], ["Sc", 0.8256, 0.3939, 0.847], ["O", 0.6859, 0.3769, 0.3451], ["O", 0.5218, 0.8492, 0.406], ["O", 0.5049, 0.2809, 0.5727], ["O", 0.985, 0.4164, 0.9115], ["Sc", 0.0828, 0.8046, 0.9719], ["O", 0.0198, 0.0793, 0.0796], ["La", 0.9724, 0.7161, 0.2287], ["Sc", 0.3845, 0.203, 0.8667], ["O", 0.0961, 0.4878, 0.6805], ["O", 0.9536, 0.0813, 0.3316], ["O", 0.1065, 0.844, 0.3194], ["La", 0.3255, 0.6253, 0.8435], ["La", 0.3274, 0.215, 0.4997], ["O", 0.8012, 0.5674, 0.848], ["Sc", 0.1637, 0.0389, 0.7064], ["La", 0.3254, 0.9186, 0.4333], ["La", 0.7455, 0.7458, 0.9311], ["O", 0.5895, 0.6175, 0.3509], ["La", 0.8449, 0.9786, 0.1372], ["Sc", 0.5627, 0.4163, 0.9538], ["O", 0.6699, 0.0441, 0.2924], ["La", 0.6319, 0.785, 0.2663], ["O", 0.5177, 0.0335, 0.0646], ["O", 0.67, 0.6589, 0.1033], ["La", 0.7427, 0.4726, 0.1677], ["Sc", 0.0132, 0.4384, 0.2883], ["O", 0.0107, 0.0081, 0.6247], ["O", 0.2872, 0.0594, 0.8351], ["O", 0.3638, 0.5291, 0.2146], ["O", 0.53, 0.124, 0.7992], ["La", 0.4844, 0.1134, 0.2407], ["La", 0.6696, 0.2494, 0.6663], ["O", 0.7282, 0.3734, 0.986], ["O", 0.8812, 0.5526, 0.299], ["La", 0.4384, 0.9463, 0.7521], ["O", 0.1056, 0.6646, 0.8765], ["La", 0.7978, 0.2092, 0.3169], ["La", 0.6557, 0.1454, 0.9654], ["Sc", 0.7292, 0.7934, 0.6577], ["La", 0.9013, 0.0152, 0.8045], ["La", 0.7893, 0.4885, 0.4763], ["La", 0.5007, 0.6893, 0.5294], ["O", 0.0493, 0.711, 0.5694], ["O", 0.1829, 0.9217, 0.0548], ["O", 0.7908, 0.1608, 0.1114], ["O", 0.7965, 0.4151, 0.6743], ["La", 0.972, 0.6316, 0.7292], ["O", 0.9261, 0.798, 0.0437], ["O", 0.5812, 0.4149, 0.7838], ["La", 0.962, 0.2612, 0.0465], ["O", 0.7907, 0.8868, 0.5298], ["O", 0.1247, 0.6727, 0.0979], ["O", 0.9601, 0.3511, 0.4233], ["O", 0.0762, 0.9348, 0.8518], ["La", 0.1952, 0.5658, 0.5276], ["O", 0.1647, 0.1967, 0.6327], ["O", 0.7606, 0.9649, 0.954], ["O", 0.4783, 0.2752, 0.9879], ["O", 0.8503, 0.8175, 0.7714], ["Sc", 0.149, 0.066, 0.9531], ["O", 0.2322, 0.4686, 0.9402], ["O", 0.3807, 0.276, 0.282], ["Sc", 0.6785, 0.5493, 0.7186], ["O", 0.6275, 0.6997, 0.7705], ["O", 0.4433, 0.7521, 0.1619], ["O", 0.7969, 0.2138, 0.8263], ["O", 0.7752, 0.1654, 0.5213], ["O", 0.371, 0.5867, 0.6628]]}, "run_times": ["r²SCAN and HSE06 on the channel's crystal in our DFT code (8 atoms): 8 s on 16 vCPUs (Intel Xeon).", "melt, quench and vibrations of the glass with PET-MAD, 6 runs (100 atoms): 1,691 to 1,967 s each on 4 vCPUs (AMD EPYC).", "r²SCAN relaxation of the glass in our DFT code, 6 runs (100 atoms): 163 to 811 s each on 16 vCPUs (AMD EPYC, Intel Xeon).", "levels of the glass in our DFT code, once with HSE06 and twice with dielectric-dependent PBE0, 6 runs (100 atoms): 260 to 1,423 s each on 16 vCPUs (AMD EPYC, Intel Xeon).", "melt and quench of the insulator on the channel with PET-MAD, 10 runs (270 atoms): 634 to 1,962 s each on 16 vCPUs (AMD EPYC, Intel Xeon).", "r²SCAN relaxation of the stack in our DFT code, 10 runs (366 atoms): 245 to 580 s each on 16 vCPUs (AMD EPYC, Intel Xeon)."]}